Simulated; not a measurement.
{"formula": "FrBa2Cr2F11", "space_group": "I4/mmm", "property": "electric field gradients and quadrupole couplings", "method": {"name": "r²SCAN+U (U = 1 eV on Cr)", "program": "dft", "known_error": "In our tests on 74 crystals, none a known magnet or with a U, 83 quadrupole couplings lay typically 10% from the measured ones, but small ones can be far off, and in four salts with nearly degenerate d orbitals Fe's Mössbauer splittings were mostly 1.6 to 3 times too large."}, "notes": ["The gradients are for atoms at rest. Vzz is the tensor's principal value of largest size. A coupling is the size of eQVzz/h, for the isotope's tabulated quadrupole moment Q (Stone, IAEA, INDC(NDS)-0833, 2021). A site's number counts its element's sites in the structure's order.", "We haven't compared a gradient at Fr with measurement, so the known error doesn't cover it.", "The gradients are those of the magnetic state, whose order, uneven filling of the orbitals or slight distortion can give a site a gradient or an asymmetry that the structure's symmetry forbids. Where it makes a site's atoms differ, the largest is given. An NQR line leaves out the hyperfine field of that order, which would split it.", "The values leave out spin–orbit coupling.", "The remaining notes are on the crystal's structure and ground state.", "Nearly all the compounds of Fr from which the hull is built are copies of like elements' compounds, so a missing competing phase is likelier than usual.", "In our tests on five chlorides and bromides, the gap in r²SCAN with a U was up to 1.5 eV too narrow. We have tested no fluoride, whose gap may be several eV too narrow.", "r²SCAN+U can choose the wrong magnetic order, or give one to a crystal that really has none."], "values": {"sites": {"Fr": {"Vzz_1e21_V_per_m2": -13.4, "asymmetry": 0.0}, "Ba": {"Vzz_1e21_V_per_m2": -0.74, "asymmetry": 0.0, "Vzz_axis": "along c", "isotope": "137Ba", "quadrupole_coupling_size_MHz": 4.24, "highest_NQR_line_MHz": 2.12}, "Cr": {"Vzz_1e21_V_per_m2": 1.23, "asymmetry": 0.0, "isotope": "53Cr", "quadrupole_coupling_size_MHz": 4.46, "highest_NQR_line_MHz": 2.23}, "F1": {"Vzz_1e21_V_per_m2": 12.7, "asymmetry": 0.0}, "F2": {"Vzz_1e21_V_per_m2": 6.86, "asymmetry": 0.0}, "F3": {"Vzz_1e21_V_per_m2": 6.66, "asymmetry": 0.13}}}, "structure": {"cell": {"a": 6.064, "c": 15.19}, "sites": [["Fr", "2a", 0, 0, 0], ["Ba", "4d", 0, 0.5, 0.25], ["Cr", "4e", 0, 0, 0.3728], ["F", "2b", 0, 0, 0.5], ["F", "4e", 0, 0, 0.2478], ["F", "16m", 0.2221, 0.2221, 0.3643]], "relaxed_in": "r²SCAN+U (U = 1 eV on Cr)", "starting_structure": "a guess, made by putting other elements into another crystal's structure, with its cell estimated from like compounds, by learned potentials and a fit to DFT's volumes"}, "ground_state": {"method": "r²SCAN+U", "program": "dft", "energy_above_hull_meV_per_atom": 0, "magnetic_order": "antiferromagnetic"}, "run_times": {"this_property": ["r²SCAN+U single point with electric field gradients (16 atoms, 147 k-points, spin-polarised): 1.9 min on 4 vCPUs (Intel Xeon)."]}}